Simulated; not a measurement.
{"formula": "ScTaRu2", "space_group": "P4/mmm", "property": "optical response and colour of a metal", "method": {"name": "r²SCAN", "program": "dft", "known_error": "In our tests on 21 metals, its reflectance near 633 nm missed the measured one by 4 percentage points in the median, but by 19 to 28 in copper, TiN and AuAl₂, and in an earlier test by 38 in VN."}, "notes": ["The spectrum is that of independent particles, without local fields or spin–orbit coupling. The free electrons' damping isn't calculated, but taken as 0.1 eV. The transitions between bands are smeared by 0.1 eV, and their lifetimes, which would smooth peaks and dips, are left out.", "A reflectance is a flat surface's at normal incidence, and the colour is that of its mirror reflection in daylight. They and ε are means over polarisations. The film is free-standing and has that mean ε, and the sunlight is AM1.5G. The sphere is far smaller than the wavelength, and a value for a range is a mean over photon energy.", "The lowest plasmon is taken as the first energy at which ε₁ rises through zero with an ε₂ under 2, or under 5 if that zero is sharp. The strongest peak of energy loss can lie far higher. Over 8 eV ε₁ often grazes zero, so the plasmon can be many eV wide, and another zero could have counted. Its energy hasn't been tested against measurement."], "values": {"unscreened_plasma_energy_of_free_electrons_eV": 4.43, "least_unscreened_plasma_energy_over_polarisations_eV": 4.3, "polarisation_of_plasmon_and_onset": "none, as they are those of the mean ε", "lowest_plasmon_eV": 13.67, "interband_onset_eV": null, "reflectance_percent": {"450 nm": 54, "550 nm": 55, "633 nm": 54, "650 nm": 53}, "permittivity_at_633_nm": {"ε1": 18, "ε2": 27}, "interband_ε2": {"0.5 eV": 17, "0.75 eV": 22, "1 eV": 22, "1.25 eV": 23, "1.5 eV": 22, "2 eV": 28, "3 eV": 23, "5 eV": 15}, "colour_CIELAB": {"L*": 79, "a*": -1, "b*": 1, "C*": 1}, "sunlight_absorbed_by_an_opaque_piece_percent": 46, "daylight_through_a_10_nm_film_percent": 15, "width_of_hyperbolic_range_eV": 0.0, "absorption_of_a_small_sphere_in_water_um2_per_um3": {"400 to 700 nm": 8.3, "700 to 1350 nm": 3.9}, "mean_interband_ε2_from_800_to_2500_nm": 22}, "structure": {"cell": {"a": 4.482, "c": 3.158}, "sites": [["Sc", "1a", 0, 0, 0], ["Ta", "1c", 0.5, 0.5, 0], ["Ru", "2e", 0, 0.5, 0.5]], "relaxed_in": "r²SCAN", "starting_structure": "a calculated one from the Open Quantum Materials Database"}, "ground_state": {"method": "r²SCAN", "program": "dft", "energy_above_hull_meV_per_atom": 20, "magnetic_order": "none"}, "notes_on_the_results": {"notes": ["The free electrons' plasma energy is 4.43 eV (4.3 across c and 4.7 along c). The mean ε₁ first rises through zero at 0.77 eV, but with an ε₂ of 26 that is too damped to count as a plasmon. The lowest zero that is sharp, or has little loss, is the plasmon at 13.67 eV.", "Up to 8 eV, the mean ε₂ of the transitions between bands has a local peak of 29 at 2.2 eV. It is already over 1 at 0.3 eV, the lowest energy that is looked at, so no onset is given. A clear window, in which it stays under 1 just above the plasmon, is looked for only where the plasmon lies under 5 eV.", "The absorption of a small sphere of it in water has no strong, clear peak between 0.5 and 5 eV, but rises to 37 μm² per μm³ by 5 eV. The sphere's plasmon needs ε₁ near −3.5 and a small ε₂.", "From 3.81 eV to 3.90 eV, ε₁ is negative for one polarisation and positive for another. But to count as hyperbolic it has to be larger in size than ε₂ in both, and no such range is 0.05 eV wide. Within that stretch it comes nearest at 3.86 eV, where ε is −0.81 + 22i across c and 1.1 + 24i along c.", "The remaining notes are on the crystal's structure and ground state.", "The crystal lies 20 meV per atom above another structure of this formula, one from the Materials Project in space group Fm-3m."]}, "run_times": {"this_property": ["r²SCAN single point with independent-particle optics (4 atoms, 882 k-points, 441-point k-mesh for the optics, 69 bands, k·p interpolation between the k-points): 41 s on 4 vCPUs (Intel Xeon)."]}}